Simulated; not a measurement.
{"subject": "Si with Pb on 3.12% of the Si sites (1.5×10²¹ cm⁻³)", "series": ["Dopants on 3.12% of the Si sites of Si (1.5×10²¹ cm⁻³)", "Pb in Si"], "host": {"name": "Si", "space_group": "Fd-3m", "conventional_vectors_ang": {"a": [5.444, 0.0, 0.0], "b": [0.0, 5.444, 0.0], "c": [0.0, 0.0, 5.444]}, "about": "Its lattice was relaxed beforehand in our DFT code, with r²SCAN.", "conduction_edge_at": "0.83 of the way from Γ to X", "valence_edge_at": "Γ"}, "cell": {"about": "One neutral dopant in a periodic cell with the undoped lattice, so the dopants form an ordered array, all of them substitutional, with no pairs, clusters or compensating defects. It doesn't show whether so much can be dissolved, or how much of it would be active in a real sample. In particular, one neutral dopant can't form a negative DX centre by taking another's electron.", "formula": "Si31Pb", "nearest_dopants_apart_ang": 9.4, "vectors_ang": [[-5.444, 5.444, 5.444], [5.444, -5.444, 5.444], [5.444, 5.444, -5.444]]}, "structure": {"method": "r²SCAN in VASP 6.6.1 (our patched build), on a k-mesh of 3×3×3, through Γ, with our own optimiser. PBEsol first relaxed 6 starts with no symmetry in a cell of 64 atoms: the dopant on its site, with its neighbours moved out or in, with a bond broken in either of two ways, and shaken. r²SCAN then relaxed the lowest few there, each with the symmetry that it nearly had, and the best once more with no symmetry and a bond stretched. The lowest, and up to three others that might be lower at this concentration, were then relaxed in this cell. A form with less symmetry is taken only if it's lower by about 0.03 eV. In r²SCAN, a dopant whose valence differs from the replaced atom's began with a moment, and unless one is given lost it, or was lower without it. A hybrid's own relaxation, which wasn't run, might trap a carrier that this leaves free.", "site": "Si site, beside 4 Si", "point_group": "-43m", "keeps_the_site's_symmetry": true, "dopant's_move_ang": 0.0, "bonds_ang": ["Si 2.570", "Si 2.570", "Si 2.570", "Si 2.570"], "the_replaced_atom's_bonds_ang": ["Si 2.357", "Si 2.357", "Si 2.357", "Si 2.357"], "atoms_near_the_dopant_ang": ["Pb 0.000 0.000 0.000", "Si -1.484 1.484 1.484", "Si -1.484 -1.484 -1.484", "Si 1.484 -1.484 1.484", "Si 1.484 1.484 -1.484", "Si 0.004 -2.755 2.755", "Si 0.004 2.755 -2.755", "Si -2.755 0.004 2.755", "Si 2.755 2.755 -0.004", "Si 2.755 -0.004 2.755", "Si -2.755 2.755 0.004", "Si -0.004 2.755 2.755", "Si -0.004 -2.755 -2.755", "Si 2.755 0.004 -2.755", "Si 2.755 -2.755 0.004", "Si -2.755 -0.004 -2.755", "Si -2.755 -2.755 -0.004"]}, "lattice_strain": {"method": "r²SCAN in VASP 6.6.1 (our patched build): the doped cell's stress, less the undoped cell's and corrected for the plane waves' cutoff and the forces left on its atoms, over the host's stiffness. This is the strain that would free the cell, to first order, averaged over the dopant's orientations. It includes the free carriers' own effect. The bands below are at the undoped lattice, and the gap's further change is the undoped host's under this strain, in r²SCAN.", "known_error": "Against measured lattices, for 17 dopants in Si, Ge, diamond, GaAs, GaSb and two oxides, the median error in the strain over the dopants' density was 0.25 Å³, or 9%, with every sign right, which passed our check. In those oxides, Nb's in SrTiO₃ was 1% too large, and Sn's in In₂O₃ 37% too small. It has no layered host.", "mean_linear_strain_percent": 0.761, "linear_strain_over_the_dopants'_density_ang3": 4.91, "gap's_further_change_eV": 0.039}, "bands": {"method": "Each method is a self-consistent run in VASP 6.6.1 (our patched build) on the structure above, with a Gaussian smearing of 0.08 eV and no spin–orbit coupling. Our own script unfolds its orbitals by projecting them on the host's Bloch states. A doped cell's band edge is where most of the weight of the host's edge state has gone, so the dopant's own states may lie in the gap beyond it. Where the dopant splits degenerate states, an edge or valley is the mean of those that fold onto one k-point of the cell. Changes are from the same cell with no dopant, and an edge's own shift is against the mean potential at the cores of the host's atoms beyond the dopant's neighbours. A share on an atom is that of the weight within all the atoms' spheres. Carriers count as free where over half of their orbital (or 35%, if that gives a whole number of them) lies on the host's few states nearest the edge, or nearly all on its nearest dozen, and the edge itself holds some. Two filled orbitals that share one such state evenly count as one. The plane waves reach 330 eV, with the PAW files Pb_d_GW and Si_GW. HSE06 takes Pb_d for the dopant. The array folds host states near the conduction edge onto each other, and the dopant's self-consistent potential mixes them. The scattering potential is the root-mean-square matrix element between those that first become nearly level, about 0.13 eV from the edge and 1.15 Å⁻¹ apart, times the cell's volume. Where a second band is nearly level at the same wavevector, the mean includes the element with it too, which may be zero by symmetry. In the Born approximation the rate of scattering between them goes as its square. It isn't a mobility, and says nothing of scattering between other states. It's left out where the dopant mixes them strongly with further levels.", "known_error": "For 11 isovalent dopants in tetrahedral hosts and In₂O₃, HSE06's change of gap, with the lattice free, always had the measured sign, and a median error of 0.02 eV, or 18% (15 to 34% in the meta-GGAs). It missed our check on the differences between one host's dopants. In our tests on F in ZnO and Al in Si, a cutoff of 620 eV with finer grids moved the meta-GGAs' change of gap, Fermi level and mass by at most 1%. For Al in 54 atoms of Si, a finer k-mesh moved HSE06's by 3%, 1% and under 1%. The array's shape matters. For 147 dopants in two shapes of cell, scaled to one concentration, r²SCAN's change of gap differed by a median of 0.012 eV (28% of it), and for one in ten by over 0.04 eV, or more than its own size.", "HSE06, a screened hybrid": {"k_mesh": "2×2×2, shifted off Γ", "spin": "It was run without spin.", "outcome": "It gives no free carriers.", "undoped_gap_eV": 1.142, "gap_change_eV": -0.135, "conduction_edge": {"shift_eV": -0.014, "weight_kept_percent": 96, "on_the_dopant_percent": 5.3}, "valence_edge": {"shift_eV": 0.12, "weight_kept_percent": 91, "on_the_dopant_percent": 9.1}, "gap_between_the_cell's_filled_and_empty_bands_at_the_k_points_run_eV": 0.916, "conduction_band_at_the_level_that_one_electron_for_each_dopant_would_reach": {"slope_over_the_undoped_band's": 1.01, "at_each_pair_of_k_points": [1.02, 1.01, 1.01, 1.02], "with_only_the_seven_nearest_put_down_to_the_array": 1.0, "with_the_array's_own_slowing": 0.99, "weight_kept_percent": 96, "on_the_dopant_percent": 4.4, "mostly_in_its_shell": "s", "on_the_replaced_atom_when_undoped_percent": 3.1}, "scattering_potential_for_electrons_eV_ang3": 32.0, "notes": ["The cell's own gap is narrower than that between these edges, since other states lie between them."]}, "r²SCAN, a meta-GGA": {"k_mesh": "6×6×6, shifted off Γ", "spin": "It was run without spin.", "outcome": "It gives no free carriers.", "undoped_gap_eV": 0.779, "gap_change_eV": -0.121, "conduction_edge": {"shift_eV": -0.01, "weight_kept_percent": 95, "on_the_dopant_percent": 5.7}, "valence_edge": {"shift_eV": 0.111, "weight_kept_percent": 91, "on_the_dopant_percent": 8.9}, "gap_between_the_cell's_filled_and_empty_bands_at_the_k_points_run_eV": 0.568, "conduction_band_at_the_level_that_one_electron_for_each_dopant_would_reach": {"slope_over_the_undoped_band's": 1.01, "at_each_pair_of_k_points": [1.02, 1.01, 1.01, 1.02], "with_only_the_seven_nearest_put_down_to_the_array": 1.0, "with_the_array's_own_slowing": 0.99, "weight_kept_percent": 96, "on_the_dopant_percent": 4.8, "mostly_in_its_shell": "s", "on_the_replaced_atom_when_undoped_percent": 3.1}, "scattering_potential_for_electrons_eV_ang3": 31.0, "notes": ["The cell's own gap is narrower than that between these edges, since other states lie between them."]}, "TASK, a meta-GGA made for band gaps": {"k_mesh": "6×6×6, shifted off Γ", "spin": "It was run without spin.", "outcome": "It gives no free carriers.", "undoped_gap_eV": 1.024, "gap_change_eV": -0.139, "conduction_edge": {"shift_eV": -0.021, "weight_kept_percent": 94, "on_the_dopant_percent": 6.4}, "valence_edge": {"shift_eV": 0.119, "weight_kept_percent": 92, "on_the_dopant_percent": 8.8}, "gap_between_the_cell's_filled_and_empty_bands_at_the_k_points_run_eV": 0.76, "conduction_band_at_the_level_that_one_electron_for_each_dopant_would_reach": {"slope_over_the_undoped_band's": 1.02, "at_each_pair_of_k_points": [1.03, 1.01, 1.01, 1.02], "with_only_the_seven_nearest_put_down_to_the_array": 1.0, "with_the_array's_own_slowing": 0.99, "weight_kept_percent": 95, "on_the_dopant_percent": 5.1, "mostly_in_its_shell": "s", "on_the_replaced_atom_when_undoped_percent": 3.1}, "scattering_potential_for_electrons_eV_ang3": 39.0, "notes": ["The cell's own gap is narrower than that between these edges, since other states lie between them."]}, "LAK, a meta-GGA made for gaps and bonding": {"k_mesh": "6×6×6, shifted off Γ", "spin": "It was run without spin.", "outcome": "It gives no free carriers.", "undoped_gap_eV": 1.137, "gap_change_eV": -0.15, "conduction_edge": {"shift_eV": -0.013, "weight_kept_percent": 95, "on_the_dopant_percent": 5.9}, "valence_edge": {"shift_eV": 0.138, "weight_kept_percent": 90, "on_the_dopant_percent": 9.6}, "gap_between_the_cell's_filled_and_empty_bands_at_the_k_points_run_eV": 0.903, "conduction_band_at_the_level_that_one_electron_for_each_dopant_would_reach": {"slope_over_the_undoped_band's": 1.02, "at_each_pair_of_k_points": [1.03, 1.01, 1.01, 1.02], "with_only_the_seven_nearest_put_down_to_the_array": 1.0, "with_the_array's_own_slowing": 0.99, "weight_kept_percent": 95, "on_the_dopant_percent": 4.8, "mostly_in_its_shell": "s", "on_the_replaced_atom_when_undoped_percent": 3.1}, "scattering_potential_for_electrons_eV_ang3": 33.0, "notes": ["The cell's own gap is narrower than that between these edges, since other states lie between them."]}, "agreement": "The methods agree on the number of free carriers. At the undoped lattice the gap narrows in HSE06, r²SCAN, TASK and LAK."}, "run_times": ["PBEsol relaxation of a doped cell in VASP, 6 runs (64 atoms): 231 to 424 s each on 8 vCPUs (AMD EPYC).", "r²SCAN relaxation of a doped cell in VASP (64 atoms): 259 s on 16 vCPUs (AMD EPYC).", "r²SCAN relaxation of a doped cell in VASP (64 atoms): 596 s on 32 vCPUs (AMD EPYC).", "r²SCAN relaxation of a doped cell in VASP (32 atoms): 422 s on 8 vCPUs (Intel Xeon).", "r²SCAN stress of the doped cell in VASP (32 atoms): 494 s on 8 vCPUs (Intel Xeon).", "r²SCAN stress of the undoped cell in VASP (32 atoms): 367 s on 8 vCPUs (AMD EPYC).", "r²SCAN bands of the doped cell in VASP (32 atoms): 308 s on 8 vCPUs (Intel Xeon).", "r²SCAN bands of the undoped cell in VASP (32 atoms): 339 s on 8 vCPUs (Intel Xeon).", "TASK bands of the doped cell in VASP (32 atoms): 475 s on 8 vCPUs (AMD EPYC).", "TASK bands of the undoped cell in VASP (32 atoms): 466 s on 8 vCPUs (AMD EPYC).", "LAK bands of the doped cell in VASP (32 atoms): 322 s on 8 vCPUs (Intel Xeon).", "LAK bands of the undoped cell in VASP (32 atoms): 378 s on 8 vCPUs (AMD EPYC).", "HSE06 bands of the doped cell in VASP (32 atoms): 450 s on 16 vCPUs (Intel Xeon).", "HSE06 bands of the undoped cell in VASP (32 atoms): 625 s on 16 vCPUs (Intel Xeon)."]}